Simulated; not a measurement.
{"series": "Core levels after adsorption of GaCl3 on α-Al₂O₃(0001)", "what_changes": "how the surface is ended", "about": "These values are gathered from the members' own records, and the series may have further members that aren't given here. A pair of members is compared in the methods that have both. The methods disagree on it if two put it in opposite orders, each by more than any stated margin, and it's otherwise too close to tell if one is within that margin. Signs are counted likewise. A percentage is null where the mean size is within the margin. Agreement between methods doesn't show that they're right.", "quantities": [{"quantity": "Ga 2p3/2 binding energy from the clean face's vacuum level, in eV", "methods_and_checks": ["Plane-wave PAW DFT in VASP 6.6.1, as the difference of total energies with and without a core hole, corrected on a surface for the hole's periodic images. Each functional takes the same structure, which r²SCAN+rVV10 in our DFT code relaxed, mostly from a learned potential's proposal. Each element's binding energies are tied to one measured line, so the functionals' agreement on their size shows little, and it's their changes between members that test them. The runs have a frozen core, and on our test molecules r²SCAN's 2p shifts of Al, Si, P and S were on average 6 to 7% larger than all-electron PySCF's, by up to 0.6 eV, and some metals' were off by as large a share or more. A small shift whose initial- and final-state parts nearly cancel can be off by a larger one. A member with unlike atoms of an element gives the sort that its note names. Unless the quantity names an element, that atom can be of another element from one member to the next, as the one that binds comes first. Outside metals each face has its own zero, its vacuum level, so a change of binding energy between faces includes that of their potentials, and spectra wouldn't show it as it stands. Members can differ in their site and coverage, and their own records have the known errors."], "members": [{"member": "bare α-Al₂O₃(0001)", "note": "2p3/2 of Ga in GaCl3, bonded to 3 Cl, and to 3 O of the surface; its sort is unchecked against measurements", "r²SCAN": 1124.03, "HSE06": 1124.19, "PBEsol": 1123.75}, {"member": "hydroxylated α-Al₂O₃(0001), with 15.3 bridging OH per nm²", "note": "2p3/2 of Ga in GaCl3, bonded to 3 Cl, and to O of the surface; its own record has a doubt; its sort is unchecked against measurements", "r²SCAN": 1123.21, "HSE06": 1123.27, "PBEsol": 1122.98}], "agreement": {"margin": 0.1, "all methods": {"on_each_member's_sign": {"agree": 2, "disagree": 0}, "on_each_pair's_order": {"agree": 1, "disagree": 0}}, "HSE06 against r²SCAN": {"on_each_member's_sign": {"agree": 2, "disagree": 0}, "on_each_pair's_order": {"agree": 1, "disagree": 0}, "mean_difference": 0.11, "mean_absolute_difference_as_percent_of_the_mean_size": 0.0, "mean_absolute_difference_in_changes_between_members_as_percent_of_their_mean_size": 12.2}, "PBEsol against r²SCAN": {"on_each_member's_sign": {"agree": 2, "disagree": 0}, "on_each_pair's_order": {"agree": 1, "disagree": 0}, "mean_difference": -0.255, "mean_absolute_difference_as_percent_of_the_mean_size": 0.0, "mean_absolute_difference_in_changes_between_members_as_percent_of_their_mean_size": 6.1}}}, {"quantity": "Cl 2p3/2 binding energy from the clean face's vacuum level, in eV", "methods_and_checks": ["Plane-wave PAW DFT in VASP 6.6.1, as the difference of total energies with and without a core hole, corrected on a surface for the hole's periodic images. Each functional takes the same structure, which r²SCAN+rVV10 in our DFT code relaxed, mostly from a learned potential's proposal. Each element's binding energies are tied to one measured line, so the functionals' agreement on their size shows little, and it's their changes between members that test them. The runs have a frozen core, and on our test molecules r²SCAN's 2p shifts of Al, Si, P and S were on average 6 to 7% larger than all-electron PySCF's, by up to 0.6 eV, and some metals' were off by as large a share or more. A small shift whose initial- and final-state parts nearly cancel can be off by a larger one. A member with unlike atoms of an element gives the sort that its note names. Unless the quantity names an element, that atom can be of another element from one member to the next, as the one that binds comes first. Outside metals each face has its own zero, its vacuum level, so a change of binding energy between faces includes that of their potentials, and spectra wouldn't show it as it stands. Members can differ in their site and coverage, and their own records have the known errors."], "members": [{"member": "bare α-Al₂O₃(0001)", "note": "2p3/2 of Cl in GaCl3, bonded to Ga, and to Al of the surface; its sort is unchecked against measurements", "r²SCAN": 205.02, "HSE06": 205.01, "PBEsol": 205.0}, {"member": "hydroxylated α-Al₂O₃(0001), with 15.3 bridging OH per nm²", "note": "2p3/2 of Cl in GaCl3, bonded to Ga; its own record has a doubt; its sort is unchecked against measurements", "r²SCAN": 203.74, "HSE06": 203.71, "PBEsol": 203.76}], "agreement": {"margin": 0.1, "all methods": {"on_each_member's_sign": {"agree": 2, "disagree": 0}, "on_each_pair's_order": {"agree": 1, "disagree": 0}}, "HSE06 against r²SCAN": {"on_each_member's_sign": {"agree": 2, "disagree": 0}, "on_each_pair's_order": {"agree": 1, "disagree": 0}, "mean_difference": -0.02, "mean_absolute_difference_as_percent_of_the_mean_size": 0.0, "mean_absolute_difference_in_changes_between_members_as_percent_of_their_mean_size": 1.6}, "PBEsol against r²SCAN": {"on_each_member's_sign": {"agree": 2, "disagree": 0}, "on_each_pair's_order": {"agree": 1, "disagree": 0}, "mean_difference": 0.0, "mean_absolute_difference_as_percent_of_the_mean_size": 0.0, "mean_absolute_difference_in_changes_between_members_as_percent_of_their_mean_size": 3.1}}}, {"quantity": "shift from the substrate's own line, of a surface atom that the species has changed, in eV", "methods_and_checks": ["Plane-wave PAW DFT in VASP 6.6.1, as the difference of total energies with and without a core hole, corrected on a surface for the hole's periodic images. Each functional takes the same structure, which r²SCAN+rVV10 in our DFT code relaxed, mostly from a learned potential's proposal. Each element's binding energies are tied to one measured line, so the functionals' agreement on their size shows little, and it's their changes between members that test them. The runs have a frozen core, and on our test molecules r²SCAN's 2p shifts of Al, Si, P and S were on average 6 to 7% larger than all-electron PySCF's, by up to 0.6 eV, and some metals' were off by as large a share or more. A small shift whose initial- and final-state parts nearly cancel can be off by a larger one. A member with unlike atoms of an element gives the sort that its note names. Unless the quantity names an element, that atom can be of another element from one member to the next, as the one that binds comes first. Outside metals each face has its own zero, its vacuum level, so a change of binding energy between faces includes that of their potentials, and spectra wouldn't show it as it stands. Members can differ in their site and coverage, and their own records have the known errors."], "members": [{"member": "bare α-Al₂O₃(0001)", "note": "1s of surface O bonded to 3 Al, and to Ga of the species; its sort is unchecked against measurements", "r²SCAN": 1.01, "HSE06": 1.05, "PBEsol": 0.98}, {"member": "hydroxylated α-Al₂O₃(0001), with 15.3 bridging OH per nm²", "note": "1s of surface O bonded to H and 2 Al, and to Ga of the species; its own record has a doubt; its sort is unchecked against measurements", "r²SCAN": 2.46, "HSE06": 2.48, "PBEsol": 2.31}], "agreement": {"margin": 0.1, "all methods": {"on_each_member's_sign": {"agree": 2, "disagree": 0}, "on_each_pair's_order": {"agree": 1, "disagree": 0}}, "HSE06 against r²SCAN": {"on_each_member's_sign": {"agree": 2, "disagree": 0}, "on_each_pair's_order": {"agree": 1, "disagree": 0}, "mean_difference": 0.03, "mean_absolute_difference_as_percent_of_the_mean_size": 1.7, "mean_absolute_difference_in_changes_between_members_as_percent_of_their_mean_size": 1.4}, "PBEsol against r²SCAN": {"on_each_member's_sign": {"agree": 2, "disagree": 0}, "on_each_pair's_order": {"agree": 1, "disagree": 0}, "mean_difference": -0.09, "mean_absolute_difference_as_percent_of_the_mean_size": 5.2, "mean_absolute_difference_in_changes_between_members_as_percent_of_their_mean_size": 8.3}}}]}